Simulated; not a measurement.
{"formula": "BaLa2In2Se7", "space_group": "Pbam", "property": "the band gap in LAK, TASK, mTASK or HLE17, semilocal stand-ins for a hybrid", "method": {"name": "a meta-GGA made for gaps, starting from the crystal as relaxed in r²SCAN+rVV10", "program": "GPAW 26.7.0", "settings": {"functional": "HLE17"}, "run_in": "HLE17", "in_general": "Each meta-GGA is self-consistent on the ground state's structure and magnetic order, without spin–orbit coupling. Against measured gaps, our mean signed errors for s–p semiconductors and for insulators over 4.5 eV were: TASK +0.1 and −0.5 eV, mTASK +0.4 and +0.5, LAK −0.2 and −2.4, HLE17 −0.3 and −1.7, and r²SCAN −0.6 and −2.5. All were low for oxides with empty d shells, and TASK averaged −0.7 in oxides and fluorides. The tests of TASK, mTASK, LAK and HLE17 were in VASP. Here GPAW gives the levels, calling Libxc through a wrapper of our own, and our own scripts find the band edges. In GPAW's input, TASK's name is only a placeholder, in whose place that wrapper puts HLE17.", "caveats": ["HLE17's authors scaled its exchange and correlation empirically, partly to match semiconductors' measured band gaps, and this crystal may have been among those used."]}, "caution": "Some of these results are doubtful; see the notes after them.", "structure": {"cell": {"a": 12.138, "b": 12.955, "c": 4.207}, "sites": [["Ba", "2a", 0, 0, 0], ["La", "4g", 0.1184, 0.3566, 0], ["In", "4h", 0.2132, 0.6207, 0.5], ["Se", "2d", 0, 0.5, 0.5], ["Se", "4g", 0.1409, 0.717, 0], ["Se", "4h", 0.08, 0.1939, 0.5], ["Se", "4h", 0.2109, 0.9344, 0.5]], "relaxed_in": "r²SCAN+rVV10", "starting_structure": "a calculated one from the Open Quantum Materials Database"}, "values": {"band_gap_in_HLE17_in_eV": 1.22, "excess_of_the_least_direct_gap_over_the_band_gap_in_HLE17_in_eV": 0}, "notes_on_the_results": {"notes": ["Band gap in HLE17, by GPAW, on the structure that r²SCAN+rVV10 gave: 1.22 eV, direct, at Γ.", "GPAW's PAW file for La is our own, made in PBEsol with 4s, 4p and 4d in the valence, since HLE17 contracts those shells, and the outer d and f levels depend on them. In HLE17 such files are untested against an all-electron program on any crystal. Where an edge lies in a flat f band, its place, and whether the gap is direct, are uncertain.", "HLE17 tends to put La's empty 4f levels too low. Where they form the conduction edge, the gap can be much too narrow, and the mean errors for s–p crystals don't apply.", "Band gap in r²SCAN+rVV10 itself, by our DFT code in the ground state: 1.17 eV, direct, at Γ."], "on_the_method": {"caveats": ["HLE17 tends to put La's empty 4f levels too low. Where they form the conduction edge, the gap can be much too narrow, and the mean errors for s–p crystals don't apply."]}}, "run_times": {"this_calculation": ["GPAW, HLE17 ground state and band-edge search, with the making of its PAW files (24 atoms, 20 k-points): 2.9 h on 16 vCPUs (Intel Xeon)."]}}